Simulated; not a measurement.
{"formula": "LiHfCoSn", "space_group": "F-43m", "property": "relaxed structure and formation energy", "method": {"name": "r²SCAN", "program": "dft", "known_error": "On alloys and other crystals with few anions or none in our tests, it missed measured formation enthalpies by 0.05 eV per atom and volumes by 1.5% on average. Its competing phases and elements may have used any of our builds. Put on one zero, their energies agreed within 0.13 meV per atom in nine of ten, but about one magnetic run in fifty ended in another state."}, "notes": ["A learned potential took the relaxation's first steps, and DFT finished it. No distortion of lower symmetry was looked for, except any that an order of spins or orbitals brings, so the crystal may be unstable against one.", "The values with spin–orbit coupling rest on a further run, with no atom moved. All the others leave it out.", "The hull is built from a list of measured and predicted phases of these elements, in the same method. Most of those were relaxed by a learned potential and then loosely by DFT, which in a few left the potential's cell as it was.", "In our tests the cohesive energies of 22 transition metals missed by 0.4 eV per atom on average, and a compound carries its elements' errors in proportion.", "Our list of phases has no other structure of this formula, so none was compared.", "r²SCAN puts the magnetic metals Cr, Fe and Co too low in energy beside many of their compounds, so one that has been made can seem unstable, most of all where that element is among its competing phases. In our tests, the formation energies of CoSb, Co₂P, Zr₂Co, HfCo₂, FeGe, FeSi and Cr₃Si lay about 0.1 to 0.2 eV per atom above measured ones, but those of Pt's alloys with Cr or Fe (CrPt₃, FePt, FePt₃ and Fe₃Pt) lay about as far below.", "In an intermetallic compound, boride, carbide or silicide of a transition metal, the gap in r²SCAN can be too wide as well as too narrow."], "structure": {"cell": {"a": 6.223}, "sites": [["Li", "4a", 0, 0, 0], ["Hf", "4c", 0.25, 0.25, 0.25], ["Co", "4b", 0.5, 0.5, 0.5], ["Sn", "4d", 0.75, 0.75, 0.75]], "relaxed_in": "r²SCAN", "before_relaxation": {"source": "a calculated one from the Open Quantum Materials Database", "space_group": "F-43m", "cell": {"a": 6.251}, "sites": [["Li", "4a", 0, 0, 0], ["Hf", "4c", 0.25, 0.25, 0.25], ["Co", "4b", 0.5, 0.5, 0.5], ["Sn", "4d", 0.75, 0.75, 0.75]]}}, "values": {"formation_energy_eV_per_atom": -0.402, "energy_above_hull_meV_per_atom": 16, "cohesive_energy_eV_per_atom": 4.38, "band_gap_eV": 1.21, "gap_is_direct": false, "least_direct_gap_eV": 1.86, "density_g_per_cm3": 10.0, "volume_Å3_per_atom": 15.06, "magnetic_order": "none", "formation_energy_with_spin_orbit_eV_per_atom": -0.402, "band_gap_with_spin_orbit_eV": 1.2, "least_direct_gap_with_spin_orbit_eV": 1.82, "dimensions_of_bonding": 3, "is_polar": false, "nearest_neighbours_Å": {"Hf–Co": 2.69, "Li–Hf": 2.69, "Li–Sn": 2.69}, "neighbours": {"Li": "4 Hf at 2.69 Å, 4 Sn at 2.69 Å and 6 Co at 3.11 Å", "Hf": "4 Li at 2.69 Å, 4 Co at 2.69 Å and 6 Sn at 3.11 Å", "Co": "4 Hf at 2.69 Å, 4 Sn at 2.69 Å and 6 Li at 3.11 Å", "Sn": "4 Li at 2.69 Å, 4 Co at 2.69 Å and 6 Hf at 3.11 Å"}, "lowest_mixture_of_other_formulas": [{"formula": "Li13Sn5", "space_group": "P-3m1", "share_of_atoms": 0.346, "formation_energy_eV_per_atom": -0.439, "structure_is_from": "the Materials Project"}, {"formula": "Co2HfSn", "space_group": "Fm-3m", "share_of_atoms": 0.342, "formation_energy_eV_per_atom": -0.39, "structure_is_from": "the Materials Project"}, {"formula": "HfCo", "space_group": "Pm-3m", "share_of_atoms": 0.158, "formation_energy_eV_per_atom": -0.412, "structure_is_from": "the Materials Project"}, {"formula": "Hf5Sn4", "space_group": "P6_3/mcm", "share_of_atoms": 0.154, "formation_energy_eV_per_atom": -0.436, "structure_is_from": "the Materials Project"}], "energy_above_that_mixture_meV_per_atom": 16}, "notes_on_the_results": {"notes": ["The formation energy is relative to bcc Li, hcp Hf, ferromagnetic fcc Co (lower in r²SCAN than its usual form) and grey Sn.", "No moments survive from a start with parallel spins.", "The band gap is indirect, from L to X. The least direct gap lies at a point near k = (0.32, 0.32, 0). Here k is in the reciprocal axes of the conventional cell."]}, "run_times": {"relaxation_and_ground_state": ["The learned potential PET-OMat, first guess at the structure, which DFT may not use (4 atoms): 13 s on 4 vCPUs (AMD EPYC).", "r²SCAN single point, 3 runs (4 atoms): from 3 s (5×5×5 k-mesh) to 4 s (9×9×9 k-mesh) on 4 vCPUs (AMD EPYC), summing to 11 s.", "r²SCAN relaxation (4 atoms, 5×5×5 k-mesh, 4 steps): 5 s on 4 vCPUs (AMD EPYC).", "r²SCAN single point with band energies, 3 runs (4 atoms, 5×5×5 k-mesh): from 3 s (bands at 12 k-points) to 4 s (bands at 26 k-points) on 4 vCPUs (AMD EPYC), summing to 11 s.", "r²SCAN+SOC single point with band energies (4 atoms, 5×5×5 k-mesh, bands at 10 k-points): 5 s on 4 vCPUs (AMD EPYC).", "Together these used 3.0 vCPU-minutes."]}}